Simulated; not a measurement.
{"formula": "Ga2Ti7O6", "space_group": "C2/m", "property": "a calculation that gave no result", "of": {"calculation": "a search for hops in a learned potential", "settings": {"ion": "O", "by": "interstitial"}}, "method": {"name": "a search for hops in a learned potential, for the crystal as relaxed in r²SCAN", "program": "UPET 0.3.1, and the DFT code"}, "structure": {"cell": {"a": 17.243, "b": 2.964, "c": 7.213, "beta": 105.86}, "sites": [["Ga", "4i", 0.0619, 0, 0.6874], ["Ti", "2a", 0, 0, 0], ["Ti", "4i", 0.2101, 0, 0.6541], ["Ti", "4i", 0.3385, 0, 0.0394], ["Ti", "4i", 0.4259, 0, 0.6194], ["O", "4i", 0.2343, 0, 0.1475], ["O", "4i", 0.3108, 0, 0.5414], ["O", "4i", 0.4193, 0, 0.8831]], "relaxed_in": "r²SCAN", "starting_structure": "a calculated one from the Open Quantum Materials Database"}, "ground_state": {"method": "r²SCAN", "program": "dft", "energy_above_hull_meV_per_atom": 0, "magnetic_order": "none"}, "notes_on_the_results": {"notes": ["No barrier is given for interstitial O, since the search in the learned potential failed to reach the saddle of a hop that may decide the barrier, and a second search, in PET-OMat, gave no sound path either. So DFT had no sound path to calculate. The search ran in the learned potential PET-MAD, in a supercell of 90 atoms that repeats every 8.9 Å, with the crystal's lattice held. The interstitial and its saddles were then relaxed again in a cell of 270 atoms (15.3 Å), whose energies are given. The interstitial can rest in several forms. Form A is at (0.35, 0.50, 0.16), with 3 Ti at 1.92 to 2.00 Å and 1 Ga at 1.95 Å. Form B, which is 0.33 eV higher, is at (0.01, 0.00, 0.25), with 1 Ga at 1.85 Å and 3 Ti at 1.94 to 1.98 Å. Form C, which is 0.47 eV higher, is at (0.13, 0.50, 0.68), with 4 Ti at 1.97 to 2.09 Å and 2 Ga at 2.16 Å. Form D, which is 0.54 eV higher, is at (0.46, 0.00, 0.19), with 4 Ti at 1.99 to 2.08 Å and 2 Ga at 2.15 Å. Energies are counted from the interstitial's lowest form. The interstitial's lowest hops are one from form C to form D, of 2.05 Å in the ac plane, with its saddle at 1.28 eV; one from form B to form D, of 1.70 Å, at 1.34 eV; one from form A to form B, in which 2 atoms move together, by 2.93 and 2.27 Å, at 1.46 eV (1.82 in the smaller cell); one from form A to form C, of 1.86 Å, at 1.61 eV; one from form B to form D, in which 2 atoms move together, by 2.27 and 2.12 Å, at 1.63 eV. Of 40 candidate hops, 27 were followed to a saddle, and 13 of those proved to be several hops in a row. As the potential relaxes them, without DFT, the hops that it followed to a saddle cross the crystal along b at 1.34 eV, which is at best an upper limit. That figure doesn't count as a value. Halfway along, and roughly relaxed by the potential in the smaller cell, one hop whose saddle wasn't reached lies at 1.02 eV. The search broke down there, so that is no result. Its band had its highest image at 12.99 eV when given up, which is no result either. The search was then repeated with PET-OMat as the potential. As the potential relaxes them, without DFT, the hops that it followed to a saddle cross the crystal along b at 1.43 eV, which is at best an upper limit. That figure doesn't count as a value. Halfway along, and roughly relaxed by the potential in the smaller cell, 2 hops whose saddles weren't reached lie at 1.14 eV and 1.16 eV. The search broke down there, so that is no result. Their bands had their highest images at 14.64 eV and 10.34 eV when given up, which is no result either. Every barrier, place, length and energy here, but the perfect crystal's, comes from structures that the learned potential relaxed and DFT didn't. Fixed settings of the search for hops, unless a run says otherwise: BFGS relaxes the defect's forms to 0.015 eV/Å or for 150 steps, whichever comes first. Each hop is first relaxed halfway along, in up to 5 of the roomiest ways past the atoms in between. Only hops that may bear on a barrier, and a few more, get a band, by one of those ways. Another way gets one only if its middle lies below that band's top, so a lower way can be missed. A band starts with 5 to 9 images between its ends, and has springs of 1 eV/Å² and the improved tangent. FIRE moves it to 0.3 eV/Å or for 25 steps, and then, with its top image climbing and looser limits for the others, to 0.04 eV/Å or for 80 steps. A band that passes a resting place is split there. A top image that hasn't settled is then moved on its own, by BFGS. A hop is given up if its ends relax to other places, if over 0.12 eV/Å is left on its top image, or if an atom jumps over 2.2 Å between images. In a larger cell BFGS relaxes each form and saddle to 0.01 eV/Å or for 110 steps, with a saddle kept from moving along its band. Any band still running 120 minutes into the search is stopped, and so is any relaxation at 180 minutes. Within one search, any second potential only recalculates the energies, with no atom moved, and its figures aren't given here."]}, "run_times": {"this_calculation": ["The learned potential PET-MAD, relaxations and nudged elastic bands for an interstitial's hops, then single points of the smaller cell in PET-OMat (91 atoms, at least 27 paths, minima and saddles relaxed again with 271 atoms): 2.2 h on 16 vCPUs (AMD EPYC).", "The learned potential PET-OMat, relaxations and nudged elastic bands for an interstitial's hops, then single points of the smaller cell in PET-MAD (91 atoms, at least 29 paths, minima and saddles relaxed again with 271 atoms): 2.1 h on 16 vCPUs (AMD EPYC).", "Together these used 68 vCPU-hours."]}}